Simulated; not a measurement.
{"formula": "Pd4CuSb2", "space_group": "P4/mmm", "property": "Mössbauer parameters", "of": {"nucleus": "121Sb"}, "method": {"name": "r²SCAN", "program": "dft", "known_error": "In our tests its isomer shifts missed 16 measured ones by 0.5 mm/s on average, and its quadrupole couplings missed 83 measured ones of various elements, three of them Sb's, by 10% in the median."}, "notes": ["The parameters are for atoms at rest. Velocities are for the γ ray of 37.13 keV. The coupling is eQVzz, for the ground level's tabulated quadrupole moment Q of −543 mb (Stone, IAEA, INDC(NDS)-0833, 2021). A site's number counts its element's sites in the structure's order.", "The isomer shift is against InSb, from the density at the nucleus by a straight line that is fitted to the measured shifts of 16 sites. In our tests that line put InSb itself at +0.47 mm/s, and not at zero. How well it ranks similar crystals hasn't been tested.", "Spin–orbit coupling is left out, which can move the gradients at and beside Sb. In our tests it moved some heavy elements' by next to nothing, and Bi's in Bi₂Se₃ by over half."], "values": {"sites": {"Sb1": {"isomer_shift_mm_per_s": 1.9, "quadrupole_coupling_mm_per_s": -3.4, "Vzz_1e21_V_per_m2": 7.75, "asymmetry": 0, "Vzz_axis": "along c"}, "Sb2": {"isomer_shift_mm_per_s": 2.02, "quadrupole_coupling_mm_per_s": 2.64, "Vzz_1e21_V_per_m2": -6.01, "asymmetry": 0, "Vzz_axis": "along c"}}, "mean_isomer_shift_mm_per_s": 1.96}, "structure": {"cell": {"a": 4.439, "c": 6.167}, "sites": [["Pd", "4i", 0, 0.5, 0.2486], ["Cu", "1a", 0, 0, 0], ["Sb", "1b", 0, 0, 0.5], ["Sb", "1c", 0.5, 0.5, 0]], "relaxed_in": "r²SCAN", "starting_structure": "a calculated one from the Alexandria database"}, "ground_state": {"method": "r²SCAN", "program": "dft", "energy_above_hull_meV_per_atom": 59, "magnetic_order": "none"}, "notes_on_the_results": {"notes": ["By Löwdin's projections, Sb1's valence shell holds 1.56 s and 3.52 p electrons, of which the p orbital along the axis of Vzz holds 1.15 electrons, and the two across it 1.19 each on average; Sb2's valence shell holds 1.55 s and 3.46 p electrons, of which the p orbital along the axis of Vzz holds 1.16 electrons, and the two across it 1.15 each on average. These counts move charge from anions to cations, so they compare only between sites with like neighbours, and to about 0.03 electron. In our tests an imbalance of under 0.2 electron followed the gradient poorly. In a few test crystals an s electron was worth about −19 mm/s of shift, and a p electron +1."]}, "run_times": {"this_property": ["r²SCAN single point with electric field gradients (7 atoms, 3,042 k-points): 13 s on 16 vCPUs (AMD EPYC).", "r²SCAN single point with electric field gradients (7 atoms, 1,536 k-points): 22 s on 4 vCPUs (AMD EPYC).", "r²SCAN single point (7 atoms, 720 k-points): 24 s on 4 vCPUs (AMD EPYC).", "Together these used 6.5 vCPU-minutes."]}}